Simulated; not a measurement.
{"formula": "PtSeS", "space_group": "R-3m", "property": "band gap under pressure", "method": {"name": "r²SCAN+rVV10, from cells of slightly less and more volume with the shape and atoms relaxed, at 0 K", "program": "dft", "known_error": "In our tests of r²SCAN on nine mostly stiff crystals without moments, the gap's dE/d ln V was on average 1.0 eV from the measured one and its dE/dP 7 meV per GPa, though a soft crystal's error per GPa can be many times that."}, "notes": ["Its molecules, chains or layers are only weakly bound to one another, so the modulus, and any slope per GPa, is rough.", "The slopes leave out spin–orbit coupling, which can change them."], "caution": "The crystal's structure or ground state is in some doubt; see the notes after the results.", "structure": {"cell": {"a": 3.619, "c": 33.196}, "sites": [["Pt", "6c", 0, 0, 0.0851], ["Se", "6c", 0, 0, 0.3782], ["S", "6c", 0, 0, 0.2115]], "relaxed_in": "r²SCAN+rVV10", "starting_structure": "a calculated one from the Open Quantum Materials Database"}, "values": {"gap_slope_with_pressure_meV_per_GPa": null, "gap_slope_with_log_volume_eV": null, "least_direct_gap_slope_with_log_volume_eV": 3.44, "hydrostatic_bulk_modulus_GPa": 27.3}, "ground_state": {"method": "r²SCAN+rVV10", "program": "dft", "energy_above_hull_meV_per_atom": 26, "band_gap_eV": 0.72, "band_gap_with_spin_orbit_eV": 0.75, "magnetic_order": "none"}, "notes_on_the_results": {"notes": ["With 2% less and more volume (steps of 0.02 in ln V), and the shape and atoms relaxed, the pressure changes by +0.60 and −0.49 GPa, which is a bulk modulus of 27.3 GPa. Each 1% of volume changes a by 0.03% and c by 0.95%.", "The r²SCAN+rVV10 gap changes by −106 meV when squeezed and by +78 meV when stretched. Those make no single slope, as the top of the valence bands moves to another k-point when squeezed. The squeezed side alone gives a dE/d ln V of 5.30 eV and the stretched side 3.91, and neither counts as a result.", "The least direct gap changes by −69 meV when squeezed and by +68 meV when stretched, so its dE/d ln V is 3.44 eV and its dE/dP is −125.9 meV per GPa.", "The remaining notes are on the crystal's structure and ground state.", "Another structure of this formula, one from the Materials Project in space group P3m1, lies 15 meV per atom below the crystal.", "At its size, the gap in r²SCAN+rVV10 is typically 20 to 40% too narrow, by our tests, and can be under half the real one."]}, "run_times": {"this_property": ["r²SCAN+rVV10 relaxation in a fixed cell, 5 runs (6 atoms, 432 k-points): from 5 s (3 steps) to 9 s (1 step) on 16 vCPUs, summing to 34 s.", "r²SCAN+rVV10 single point with band energies, 3 runs (6 atoms, 196 k-points): from 7 s (bands at 44 k-points) to 9 s (bands at 43 k-points) on 4 vCPUs (Intel Xeon), summing to 24 s.", "Together these used 11 vCPU-minutes."]}}